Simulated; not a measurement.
{"formula": "TiMnB4", "space_group": "P6/mmm", "property": "altermagnetism and spin splitting", "method": {"name": "r²SCAN", "program": "dft", "known_error": "Its classing of a given order agreed with a second analysis for all 137 antiferromagnets in our tests, so it is as sure as the calculated order and structure."}, "notes": ["The remaining notes are on the crystal's structure and ground state.", "r²SCAN can give a metal moments that are too large, or that the real one lacks, and can choose the wrong order."], "values": {"is_altermagnet": false, "largest_spin_moment_within_a_sphere_μB": 2.81}, "structure": {"cell": {"a": 3.015, "c": 6.215}, "sites": [["Ti", "1a", 0, 0, 0], ["Mn", "1b", 0, 0, 0.5], ["B", "4h", "1/3", "2/3", 0.2557]], "relaxed_in": "r²SCAN", "starting_structure": "a calculated one from the Open Quantum Materials Database"}, "ground_state": {"method": "r²SCAN", "program": "dft", "energy_above_hull_meV_per_atom": 2, "magnetic_order": "antiferromagnetic"}, "notes_on_the_results": {"notes": ["In the calculated order, spins are parallel out to 6.03 Å, and opposed in all of the Mn–Mn pairs at 6.21 Å and in all at 6.91 Å. The real crystal's pattern can be another.", "It isn't an altermagnet, since a translation takes one spin's atoms to the other's, which makes the two spins' bands the same at every k-point. None of the orders that were searched is one."]}}